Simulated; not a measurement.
{"formula": "Ti3Zn2Ga", "space_group": "P4/mmm", "property": "magnetic ground state among collinear orders", "method": {"name": "r²SCAN", "program": "dft", "known_error": "On metals with no moment on V to Ni or in an f shell in our tests, it told rightly whether a magnet has a net moment or is an antiferromagnet in 4 of 7, gave moments to 7 of 18 that have no magnetic order, and made weak magnets' moments several times too large. Its competing phases and elements may have used any of our builds. Put on one zero, their energies agreed within 0.13 meV per atom in nine of ten, but about one magnetic run in fifty ended in another state."}, "notes": ["The moments are spins alone, and a site's is that within a sphere whose radius is about 0.4 of its atom's shortest bond.", "A label such as Ti1 counts that element's sites, in the structure's order.", "r²SCAN can give a metal moments that are too large, or that the real one lacks, and can choose the wrong order."], "caution": "Some of these results are doubtful; see the notes after them.", "structure": {"cell": {"a": 2.8, "c": 11.8}, "sites": [["Ti", "1a", 0, 0, 0], ["Ti", "2g", 0, 0, 0.3305], ["Zn", "2h", 0.5, 0.5, 0.1655], ["Ga", "1d", 0.5, 0.5, 0.5]], "relaxed_in": "r²SCAN", "starting_structure": "a calculated one from the Alexandria database"}, "values": {"magnetic_order": "antiferromagnetic", "kind_of_order_is_decided_in_this_method": false, "net_moment_μB_per_formula_unit": 0.0, "site_moments_μB": {"Ti1": [0.73, -0.73], "Ti2": [0.71, -0.71]}, "list_of_orders": [{"order": "the ground state's order (spins opposed in 1/4 of the Ti1–Ti1 pairs at 2.80 Å, none of the Ti1–Ti2 pairs at 3.91 Å, half of the Ti2–Ti2 pairs at 3.96 Å and none at 3.99 Å)", "energy_meV_per_magnetic_atom": -3.6}, {"order": "spins opposed in none of the Ti1–Ti1 pairs at 2.80 Å, half of the Ti1–Ti2 pairs at 3.91 Å, none of the Ti2–Ti2 pairs at 3.96 Å and all at 3.99 Å", "energy_meV_per_magnetic_atom": -0.7}, {"order": "spins opposed in none of the Ti1–Ti1 pairs at 2.80 Å, none of the Ti1–Ti2 pairs at 3.91 Å, none of the Ti2–Ti2 pairs at 3.96 Å and all at 3.99 Å", "energy_meV_per_magnetic_atom": -0.5}, {"order": "parallel spins", "energy_meV_per_magnetic_atom": 0}]}, "ground_state": {"method": "r²SCAN", "program": "dft", "energy_above_hull_meV_per_atom": 32}, "notes_on_the_results": {"notes": ["By their coarse meshes of k-points, the list's energies can be several meV off.", "Another structure of this formula, one from Alexandria in space group Cmmm, lies 20 meV per atom below the crystal.", "The magnetic order is undecided, since the lowest states are too close to rank with confidence. One of them has a net moment of 0.9 μB per formula unit, and the values are for another. Spins are opposed in 1/4 of the Ti1–Ti1 pairs at 2.80 Å and in 1/4 of the Ti2–Ti2 pairs at 2.80 Å. The spins form (100) layers 2.8 Å apart, two up and two down.", "This is the lowest state found from 15 collinear starts. The list's distances and energies, per Ti, are from rougher runs with fewer k-points, on the structure relaxed from parallel spins. With the two compared states relaxed and with the full k-points, this state lies 3.6 meV per Ti below parallel spins. The list leaves out further states, from +0.5 up.", "In its magnetic order, a distortion strains the crystal by up to 0.5% and shifts atoms by up to 0.02 Å, which is averaged out in the structure that is given."]}}